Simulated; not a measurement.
{"material": "amorphous Si₀.₉Nd₀.₁O₁.₉₅ on GaN", "family": "amorphous insulators on GaN and silicon carbide", "design": {"channel": "GaN", "host": "Si", "guest": "Nd", "share": 0.1, "nitrogen": 0}, "what": "one periodic stack of amorphous Si₀.₉Nd₀.₁O₁.₉₅ and GaN(0001), with two interfaces", "formula": "Ga120Nd4H18N120O87Si36", "method": "Quenched from the melt with the learned potential PET-MAD, and partly relaxed in r²SCAN (our DFT code) with the channel's inner planes held. The barriers use this stack's line-up, HSE06 edges for the channel, and dielectric-dependent PBE0 edges for the vibrating glass. The channel is two mirrored halves, whose backs are capped with hydrogen and face each other across a gap.", "check_against_measurements": {"summary": "Barriers for holes were compared with 18 photoemission values from three groups, mostly of simple oxides on GaN. A change of insulator within one group's values was 0.63 eV off, against 1.03 eV for predicting no change, but among the metal oxides alone it was hardly better than predicting no change. Barriers for electrons failed the same check (1.6 eV off, no better than no change), and oxynitrides, the interface's own dipole and the other properties are unchecked.", "properties": {"barrier for holes": {"bar": "missed, with an error in a change of 0.63 eV, where 0.5 was allowed and predicting no change gives 1.03", "least_change_taken_as_resolved": "0.65 eV"}}, "failed": {"barrier for electrons": "an error in a change of 1.63 eV, against a bar of 0.50 and 1.60 for predicting no change"}}, "known_limit": "Against 12 measured cases on GaN and SiC, ten of this method's conduction edges were within about 0.8 eV, as often high as low. MgO's was about 3 eV too low, and that of an oxide of Al and Ti 1.5 eV too high. So a change in the barrier for electrons between insulators was no better than predicting none. Where our DFT code holds a lanthanide's 4f shell in the core, it uses pslibrary's PAW files with an added f projector. That projector was set by agreement with VASP, so a repeat in VASP isn't wholly independent.", "caveats": ["The learned potential treated Nd as La. DFT has Nd with its 4f shell in the core, so the edges leave out any 4f levels.", "By our own rule, a cell is partly crystallised if its cations' strongest Bragg peak is over half a perfect crystal's. Glassy ones have 0.15 to 0.4 of it, and some lie between.", "The hybrid's gaps of these glasses can miss those of real films by about 2 eV either way. Silica's is 9.9 eV against a measured 8.9 (Afanas'ev and Stesmans, 2000), and MgO's barriers on GaN are 2.3 eV for holes and 0.1 for electrons, against a measured 1.2 and 2.8 (Supardan and colleagues, 2019)."], "against_photoemission": "This very pair wasn't compared. In the check's SiO₂ on GaN, the barrier for holes is within 0.1 eV of the median of 2 series of measurements (whose values span 1.2 eV). This design may miss by another amount.", "quench_ps": 13.8, "partly_crystallised": false, "strongest_bragg_peak_of_the_cations": 0.272, "barriers_ev": {"electrons": 3.82, "holes": 1.73}, "r2scan_gap_at_one_k_point_ev": 2.119, "largest_force_left_ev_angstrom": 0.117, "structure_from_learned_potential": {"lattice_angstrom": [[9.567, 5.524, 0.0], [-9.567, 5.524, 0.0], [0.0, 0.0, 46.772]], "sites_fractional": [["Ga", 0.996, 0.5016, 0.6013], ["Ga", 0.1662, 0.8349, 0.6026], ["Ga", 0.0115, 0.0041, 0.5994], ["Ga", 0.1604, 0.3394, 0.5992], ["Ga", 0.3274, 0.6642, 0.6], ["Ga", 0.3255, 0.1757, 0.6025], ["Ga", 0.4821, 0.4797, 0.5992], ["Ga", 0.6655, 0.8315, 0.5943], ["Ga", 0.4974, 0.0028, 0.5972], ["Ga", 0.6582, 0.3277, 0.6006], ["Ga", 0.8312, 0.6614, 0.6014], ["Ga", 0.836, 0.1726, 0.5996], ["N", 0.1638, 0.6673, 0.586], ["N", 0.3326, 0.0057, 0.588], ["N", 0.1636, 0.1757, 0.5847], ["N", 0.3314, 0.5031, 0.5855], ["N", 0.4995, 0.8357, 0.5867], ["N", 0.4976, 0.3276, 0.584], ["N", 0.6577, 0.6582, 0.589], ["N", 0.8356, 0.9994, 0.5876], ["N", 0.6657, 0.1641, 0.5863], ["N", 0.825, 0.494, 0.5865], ["N", 0.9968, 0.8295, 0.5869], ["N", 0.9965, 0.3382, 0.5852], ["Ga", 0.1653, 0.6663, 0.5449], ["Ga", 0.3318, 0.0011, 0.5452], ["Ga", 0.1675, 0.1686, 0.544], ["Ga", 0.3328, 0.5002, 0.5442], ["Ga", 0.4983, 0.8331, 0.5436], ["Ga", 0.4997, 0.3318, 0.5437], ["Ga", 0.6658, 0.6633, 0.5446], ["Ga", 0.8357, 0.0019, 0.5442], ["Ga", 0.6671, 0.1676, 0.5442], ["Ga", 0.8325, 0.4985, 0.545], ["Ga", 0.0001, 0.8323, 0.545], ["Ga", 0.0005, 0.3352, 0.5442], ["N", 0.0, 0.5, 0.5307], ["N", 0.1667, 0.8333, 0.5307], ["N", 0.0, 0.0, 0.5307], ["N", 0.1667, 0.3333, 0.5307], ["N", 0.3333, 0.6667, 0.5307], ["N", 0.3333, 0.1667, 0.5307], ["N", 0.5, 0.5, 0.5307], ["N", 0.6667, 0.8333, 0.5307], ["N", 0.5, 0.0, 0.5307], ["N", 0.6667, 0.3333, 0.5307], ["N", 0.8333, 0.6667, 0.5307], ["N", 0.8333, 0.1667, 0.5307], ["Ga", 0.0, 0.5, 0.4888], ["Ga", 0.1667, 0.8333, 0.4888], ["Ga", 0.0, 0.0, 0.4888], ["Ga", 0.1667, 0.3333, 0.4888], ["Ga", 0.3333, 0.6667, 0.4888], ["Ga", 0.3333, 0.1667, 0.4888], ["Ga", 0.5, 0.5, 0.4888], ["Ga", 0.6667, 0.8333, 0.4888], ["Ga", 0.5, 0.0, 0.4888], ["Ga", 0.6667, 0.3333, 0.4888], ["Ga", 0.8333, 0.6667, 0.4888], ["Ga", 0.8333, 0.1667, 0.4888], ["N", 0.1667, 0.6667, 0.4751], ["N", 0.3333, 1.0, 0.4751], ["N", 0.1667, 0.1667, 0.4751], ["N", 0.3333, 0.5, 0.4751], ["N", 0.5, 0.8333, 0.4751], ["N", 0.5, 0.3333, 0.4751], ["N", 0.6667, 0.6667, 0.4751], ["N", 0.8333, 1.0, 0.4751], ["N", 0.6667, 0.1667, 0.4751], ["N", 0.8333, 0.5, 0.4751], ["N", 0.0, 0.8333, 0.4751], ["N", 1.0, 0.3333, 0.4751], ["Ga", 0.1667, 0.6667, 0.4333], ["Ga", 0.3333, 1.0, 0.4333], ["Ga", 0.1667, 0.1667, 0.4333], ["Ga", 0.3333, 0.5, 0.4333], ["Ga", 0.5, 0.8333, 0.4333], ["Ga", 0.5, 0.3333, 0.4333], ["Ga", 0.6667, 0.6667, 0.4333], ["Ga", 0.8333, 1.0, 0.4333], ["Ga", 0.6667, 0.1667, 0.4333], ["Ga", 0.8333, 0.5, 0.4333], ["Ga", 0.0, 0.8333, 0.4333], ["Ga", 1.0, 0.3333, 0.4333], ["N", 0.0, 0.5, 0.4196], ["N", 0.1667, 0.8333, 0.4196], ["N", 0.0, 0.0, 0.4196], ["N", 0.1667, 0.3333, 0.4196], ["N", 0.3333, 0.6667, 0.4196], ["N", 0.3333, 0.1667, 0.4196], ["N", 0.5, 0.5, 0.4196], ["N", 0.6667, 0.8333, 0.4196], ["N", 0.5, 0.0, 0.4196], ["N", 0.6667, 0.3333, 0.4196], ["N", 0.8333, 0.6667, 0.4196], ["N", 0.8333, 0.1667, 0.4196], ["Ga", 0.0, 0.5, 0.3778], ["Ga", 0.1667, 0.8333, 0.3778], ["Ga", 0.0, 0.0, 0.3778], ["Ga", 0.1667, 0.3333, 0.3778], ["Ga", 0.3333, 0.6667, 0.3778], ["Ga", 0.3333, 0.1667, 0.3778], ["Ga", 0.5, 0.5, 0.3778], ["Ga", 0.6667, 0.8333, 0.3778], ["Ga", 0.5, 0.0, 0.3778], ["Ga", 0.6667, 0.3333, 0.3778], ["Ga", 0.8333, 0.6667, 0.3778], ["Ga", 0.8333, 0.1667, 0.3778], ["N", 0.1667, 0.6667, 0.3641], ["N", 0.3333, 1.0, 0.3641], ["N", 0.1667, 0.1667, 0.3641], ["N", 0.3333, 0.5, 0.3641], ["N", 0.5, 0.8333, 0.3641], ["N", 0.5, 0.3333, 0.3641], ["N", 0.6667, 0.6667, 0.3641], ["N", 0.8333, 1.0, 0.3641], ["N", 0.6667, 0.1667, 0.3641], ["N", 0.8333, 0.5, 0.3641], ["N", 0.0, 0.8333, 0.3641], ["N", 1.0, 0.3333, 0.3641], ["H", 0.3333, 1.0, 0.3423], ["H", 0.1667, 0.1667, 0.3423], ["H", 0.3333, 0.5, 0.3423], ["H", 0.5, 0.8333, 0.3423], ["H", 0.6667, 0.6667, 0.3423], ["H", 0.6667, 0.1667, 0.3423], ["H", 0.8333, 0.5, 0.3423], ["H", 0.0, 0.8333, 0.3423], ["H", 1.0, 0.3333, 0.3423], ["Ga", 0.0018, 0.5021, 0.0012], ["Ga", 0.1774, 0.8415, 0.0004], ["Ga", 0.0052, 0.9996, 0.9991], ["Ga", 0.1694, 0.3269, 0.9993], ["Ga", 0.3321, 0.6653, 0.9985], ["Ga", 0.3386, 0.1673, 0.0026], ["Ga", 0.5024, 0.4992, 0.0021], ["Ga", 0.6692, 0.8313, 0.9983], ["Ga", 0.5051, 0.0002, 0.0026], ["Ga", 0.6703, 0.3322, 0.0014], ["Ga", 0.8337, 0.6663, 0.0023], ["Ga", 0.8321, 0.1613, 0.0009], ["N", 0.1679, 0.6691, 0.0132], ["N", 0.3382, 0.0007, 0.0163], ["N", 0.1685, 0.1639, 0.0146], ["N", 0.332, 0.4977, 0.0127], ["N", 0.5012, 0.8281, 0.0128], ["N", 0.5055, 0.3354, 0.0147], ["N", 0.6682, 0.6669, 0.0151], ["N", 0.8367, 0.995, 0.0135], ["N", 0.6708, 0.1673, 0.0152], ["N", 0.8373, 0.5017, 0.0146], ["N", 0.0047, 0.8333, 0.0127], ["N", 0.0032, 0.3331, 0.0119], ["Ga", 0.1674, 0.6677, 0.0554], ["Ga", 0.3337, 0.9999, 0.0567], ["Ga", 0.1665, 0.166, 0.0559], ["Ga", 0.3328, 0.4997, 0.0551], ["Ga", 0.5005, 0.832, 0.055], ["Ga", 0.501, 0.3337, 0.0561], ["Ga", 0.6668, 0.6674, 0.0561], ["Ga", 0.8335, 0.9983, 0.0552], ["Ga", 0.6672, 0.1667, 0.0563], ["Ga", 0.8338, 0.5003, 0.0561], ["Ga", 0.0012, 0.8341, 0.0553], ["Ga", 0.0005, 0.333, 0.0551], ["N", 0.0, 0.5, 0.0692], ["N", 0.1667, 0.8333, 0.0692], ["N", 0.0, 0.0, 0.0692], ["N", 0.1667, 0.3333, 0.0692], ["N", 0.3333, 0.6667, 0.0692], ["N", 0.3333, 0.1667, 0.0692], ["N", 0.5, 0.5, 0.0692], ["N", 0.6667, 0.8333, 0.0692], ["N", 0.5, 0.0, 0.0692], ["N", 0.6667, 0.3333, 0.0692], ["N", 0.8333, 0.6667, 0.0692], ["N", 0.8333, 0.1667, 0.0692], ["Ga", 0.0, 0.5, 0.1111], ["Ga", 0.1667, 0.8333, 0.1111], ["Ga", 0.0, 0.0, 0.1111], ["Ga", 0.1667, 0.3333, 0.1111], ["Ga", 0.3333, 0.6667, 0.1111], ["Ga", 0.3333, 0.1667, 0.1111], ["Ga", 0.5, 0.5, 0.1111], ["Ga", 0.6667, 0.8333, 0.1111], ["Ga", 0.5, 0.0, 0.1111], ["Ga", 0.6667, 0.3333, 0.1111], ["Ga", 0.8333, 0.6667, 0.1111], ["Ga", 0.8333, 0.1667, 0.1111], ["N", 0.1667, 0.6667, 0.1247], ["N", 0.3333, 1.0, 0.1247], ["N", 0.1667, 0.1667, 0.1247], ["N", 0.3333, 0.5, 0.1247], ["N", 0.5, 0.8333, 0.1247], ["N", 0.5, 0.3333, 0.1247], ["N", 0.6667, 0.6667, 0.1247], ["N", 0.8333, 1.0, 0.1247], ["N", 0.6667, 0.1667, 0.1247], ["N", 0.8333, 0.5, 0.1247], ["N", 0.0, 0.8333, 0.1247], ["N", 1.0, 0.3333, 0.1247], ["Ga", 0.1667, 0.6667, 0.1666], ["Ga", 0.3333, 1.0, 0.1666], ["Ga", 0.1667, 0.1667, 0.1666], ["Ga", 0.3333, 0.5, 0.1666], ["Ga", 0.5, 0.8333, 0.1666], ["Ga", 0.5, 0.3333, 0.1666], ["Ga", 0.6667, 0.6667, 0.1666], ["Ga", 0.8333, 1.0, 0.1666], ["Ga", 0.6667, 0.1667, 0.1666], ["Ga", 0.8333, 0.5, 0.1666], ["Ga", 0.0, 0.8333, 0.1666], ["Ga", 1.0, 0.3333, 0.1666], ["N", 0.0, 0.5, 0.1803], ["N", 0.1667, 0.8333, 0.1803], ["N", 0.0, 0.0, 0.1803], ["N", 0.1667, 0.3333, 0.1803], ["N", 0.3333, 0.6667, 0.1803], ["N", 0.3333, 0.1667, 0.1803], ["N", 0.5, 0.5, 0.1803], ["N", 0.6667, 0.8333, 0.1803], ["N", 0.5, 0.0, 0.1803], ["N", 0.6667, 0.3333, 0.1803], ["N", 0.8333, 0.6667, 0.1803], ["N", 0.8333, 0.1667, 0.1803], ["Ga", 0.0, 0.5, 0.2221], ["Ga", 0.1667, 0.8333, 0.2221], ["Ga", 0.0, 0.0, 0.2221], ["Ga", 0.1667, 0.3333, 0.2221], ["Ga", 0.3333, 0.6667, 0.2221], ["Ga", 0.3333, 0.1667, 0.2221], ["Ga", 0.5, 0.5, 0.2221], ["Ga", 0.6667, 0.8333, 0.2221], ["Ga", 0.5, 0.0, 0.2221], ["Ga", 0.6667, 0.3333, 0.2221], ["Ga", 0.8333, 0.6667, 0.2221], ["Ga", 0.8333, 0.1667, 0.2221], ["N", 0.1667, 0.6667, 0.2358], ["N", 0.3333, 1.0, 0.2358], ["N", 0.1667, 0.1667, 0.2358], ["N", 0.3333, 0.5, 0.2358], ["N", 0.5, 0.8333, 0.2358], ["N", 0.5, 0.3333, 0.2358], ["N", 0.6667, 0.6667, 0.2358], ["N", 0.8333, 1.0, 0.2358], ["N", 0.6667, 0.1667, 0.2358], ["N", 0.8333, 0.5, 0.2358], ["N", 0.0, 0.8333, 0.2358], ["N", 1.0, 0.3333, 0.2358], ["H", 0.3333, 1.0, 0.2576], ["H", 0.1667, 0.1667, 0.2576], ["H", 0.3333, 0.5, 0.2576], ["H", 0.5, 0.8333, 0.2576], ["H", 0.6667, 0.6667, 0.2576], ["H", 0.6667, 0.1667, 0.2576], ["H", 0.8333, 0.5, 0.2576], ["H", 0.0, 0.8333, 0.2576], ["H", 1.0, 0.3333, 0.2576], ["O", 0.6578, 0.1757, 0.7852], ["O", 0.2901, 0.8878, 0.7345], ["O", 0.5489, 0.3397, 0.906], ["O", 0.6303, 0.1672, 0.6832], ["O", 0.2272, 0.0663, 0.758], ["O", 0.526, 0.5745, 0.8467], ["Si", 0.9978, 0.9274, 0.8548], ["O", 0.6112, 0.8394, 0.8254], ["O", 0.8252, 0.5156, 0.9183], ["Si", 0.9473, 0.1929, 0.7258], ["Si", 0.3545, 0.4907, 0.852], ["O", 0.0288, 0.8274, 0.7321], ["Si", 0.1465, 0.8089, 0.8146], ["O", 0.6652, 0.7981, 0.7333], ["O", 0.8083, 0.121, 0.7451], ["O", 0.2748, 0.7389, 0.6881], ["Si", 0.6391, 0.0333, 0.8809], ["O", 0.1516, 0.6933, 0.9159], ["O", 0.9798, 0.5122, 0.6395], ["O", 0.1807, 0.2857, 0.9606], ["Si", 0.4827, 0.1753, 0.8948], ["O", 0.9962, 0.52, 0.9583], ["O", 0.808, 0.057, 0.7994], ["Si", 0.5201, 0.6749, 0.8209], ["O", 0.9515, 0.038, 0.6472], ["O", 0.3811, 0.3445, 0.63], ["O", 0.3228, 0.3513, 0.8748], ["O", 0.9918, 0.6647, 0.685], ["O", 0.6609, 0.7893, 0.9595], ["Si", 0.7152, 0.0781, 0.7743], ["O", 0.2142, 0.8853, 0.9608], ["O", 0.5283, 0.3761, 0.7789], ["O", 0.2823, 0.6323, 0.9602], ["O", 0.5854, 0.27, 0.6365], ["O", 0.9662, 0.4793, 0.7779], ["Si", 0.1931, 0.1913, 0.7496], ["O", 0.8482, 0.2043, 0.6376], ["O", 0.1686, 0.2463, 0.7803], ["O", 0.21, 0.1713, 0.9138], ["O", 0.8389, 0.6527, 0.6399], ["O", 0.7031, 0.9757, 0.6656], ["Si", 0.8961, 0.5662, 0.6586], ["O", 0.0374, 0.0057, 0.9588], ["Si", 0.8605, 0.1063, 0.6609], ["Si", 0.2735, 0.3416, 0.655], ["O", 0.1558, 0.3564, 0.6382], ["O", 0.1571, 0.0265, 0.6282], ["O", 0.7406, 0.5297, 0.8682], ["Si", 0.9873, 0.4793, 0.8123], ["O", 0.3596, 0.445, 0.6809], ["Si", 0.5507, 0.8445, 0.7364], ["O", 0.1301, 0.8207, 0.781], ["Si", 0.0831, 0.4873, 0.7554], ["O", 0.3957, 0.0534, 0.9184], ["Si", 0.6869, 0.4936, 0.9001], ["Si", 0.181, 0.3765, 0.7993], ["O", 0.8037, 0.7202, 0.703], ["Si", 0.6645, 0.651, 0.9504], ["Si", 0.6904, 0.6682, 0.7283], ["Si", 0.1524, 0.581, 0.9377], ["O", 0.7362, 0.5639, 0.8116], ["O", 0.7158, 0.3513, 0.9637], ["Si", 0.2738, 0.7412, 0.7222], ["O", 0.8528, 0.4289, 0.8323], ["Nd", 0.013, 0.7916, 0.9277], ["O", 0.8503, 0.2957, 0.9236], ["Si", 0.5835, 0.0059, 0.6785], ["O", 0.49, 0.001, 0.9644], ["Si", 0.8321, 0.143, 0.9304], ["Si", 0.7199, 0.4545, 0.8366], ["Si", 0.1677, 0.9006, 0.7508], ["Si", 0.3691, 0.0262, 0.9523], ["Si", 0.8387, 0.4119, 0.9412], ["O", 0.0277, 0.3556, 0.7343], ["O", 0.0459, 0.126, 0.7327], ["O", 0.3473, 0.6786, 0.6384], ["O", 0.4952, 0.8917, 0.8783], ["O", 0.7651, 0.4384, 0.6753], ["O", 0.4987, 0.3079, 0.6892], ["O", 0.7459, 0.0702, 0.8543], ["O", 0.2097, 0.4943, 0.7749], ["O", 0.3926, 0.7144, 0.7361], ["O", 0.4568, 0.9395, 0.655], ["Nd", 0.2862, 0.7445, 0.865], ["O", 0.2818, 0.381, 0.8247], ["O", 0.1291, 0.6205, 0.7354], ["O", 0.1962, 0.8095, 0.6397], ["O", 0.0451, 0.8482, 0.8324], ["O", 0.6124, 0.1657, 0.8831], ["O", 0.5763, 0.3113, 0.8365], ["O", 0.3585, 0.6317, 0.8286], ["O", 0.3641, 0.1606, 0.9645], ["O", 0.7119, 0.0285, 0.9106], ["O", 0.5484, 0.5331, 0.719], ["O", 0.096, 0.6433, 0.8229], ["Si", 0.7616, 0.9767, 0.8296], ["O", 0.0516, 0.3755, 0.8176], ["Si", 0.0983, 0.1489, 0.9399], ["O", 0.3563, 0.1359, 0.8724], ["Si", 0.6188, 0.298, 0.6703], ["O", 0.6545, 0.61, 0.9159], ["O", 0.7378, 0.6257, 0.7576], ["O", 0.2033, 0.1905, 0.6717], ["O", 0.813, 0.6687, 0.9623], ["O", 0.5509, 0.6255, 0.7909], ["Si", 0.969, 0.7819, 0.7001], ["Nd", 0.4639, 0.1695, 0.8004], ["Nd", 0.3435, 0.4563, 0.9217], ["O", 0.0521, 0.924, 0.6819], ["O", 0.578, 0.9279, 0.7661], ["O", 0.3197, 0.5621, 0.8796], ["O", 0.1404, 0.4482, 0.9226], ["O", 0.9819, 0.8611, 0.8863], ["O", 0.974, 0.1443, 0.9215], ["O", 0.5224, 0.5148, 0.9625], ["Si", 0.3099, 0.7835, 0.6551], ["O", 0.863, 0.9228, 0.8412], ["O", 0.5484, 0.9363, 0.7096], ["Si", 0.0947, 0.0412, 0.6586], ["O", 0.3197, 0.3015, 0.7299], ["Si", 0.4311, 0.3919, 0.7049], ["Si", 0.2426, 0.1842, 0.8784], ["Si", 0.6339, 0.5383, 0.7841], ["O", 0.3024, 0.9035, 0.8262], ["O", 0.1117, 0.0951, 0.8583], ["O", 0.8084, 0.1147, 0.9638], ["O", 0.9194, 0.1756, 0.6918]]}, "structure_after_r2scan": {"lattice_angstrom": [[9.567, 5.524, 0.0], [-9.567, 5.524, 0.0], [0.0, 0.0, 46.772]], "sites_fractional": [["Ga", 0.9956, 0.5019, 0.6013], ["Ga", 0.1662, 0.836, 0.6028], ["Ga", 0.0108, 0.0044, 0.5998], ["Ga", 0.1604, 0.3396, 0.5993], ["Ga", 0.3268, 0.6643, 0.6], ["Ga", 0.3255, 0.1754, 0.6026], ["Ga", 0.482, 0.4801, 0.5994], ["Ga", 0.665, 0.832, 0.595], ["Ga", 0.4976, 0.0033, 0.5981], ["Ga", 0.6575, 0.3277, 0.6005], ["Ga", 0.8313, 0.6615, 0.6015], ["Ga", 0.836, 0.173, 0.5997], ["N", 0.1633, 0.6676, 0.586], ["N", 0.333, 0.0059, 0.5879], ["N", 0.1637, 0.1758, 0.5848], ["N", 0.3312, 0.5033, 0.5855], ["N", 0.4992, 0.8362, 0.5868], ["N", 0.4972, 0.328, 0.5841], ["N", 0.6579, 0.659, 0.589], ["N", 0.8353, 0.9998, 0.5875], ["N", 0.6655, 0.1643, 0.5864], ["N", 0.8247, 0.4941, 0.5864], ["N", 0.9964, 0.8299, 0.5869], ["N", 0.9967, 0.3387, 0.5852], ["Ga", 0.1652, 0.6664, 0.5451], ["Ga", 0.3322, 0.0012, 0.5453], ["Ga", 0.1674, 0.1687, 0.5442], ["Ga", 0.3327, 0.5001, 0.5443], ["Ga", 0.4982, 0.8334, 0.5439], ["Ga", 0.4997, 0.3319, 0.5438], ["Ga", 0.6657, 0.6634, 0.5449], ["Ga", 0.8357, 0.0018, 0.5445], ["Ga", 0.6668, 0.1673, 0.5445], ["Ga", 0.8324, 0.4986, 0.5451], ["Ga", 0.0001, 0.8324, 0.5452], ["Ga", 0.0006, 0.3354, 0.5444], ["N", 0.0, 0.5, 0.5307], ["N", 0.1667, 0.8333, 0.5307], ["N", 0.0, 0.0, 0.5307], ["N", 0.1667, 0.3333, 0.5307], ["N", 0.3333, 0.6667, 0.5307], ["N", 0.3333, 0.1667, 0.5307], ["N", 0.5, 0.5, 0.5307], ["N", 0.6667, 0.8333, 0.5307], ["N", 0.5, 0.0, 0.5307], ["N", 0.6667, 0.3333, 0.5307], ["N", 0.8333, 0.6667, 0.5307], ["N", 0.8333, 0.1667, 0.5307], ["Ga", 0.0, 0.5, 0.4888], ["Ga", 0.1667, 0.8333, 0.4888], ["Ga", 0.0, 0.0, 0.4888], ["Ga", 0.1667, 0.3333, 0.4888], ["Ga", 0.3333, 0.6667, 0.4888], ["Ga", 0.3333, 0.1667, 0.4888], ["Ga", 0.5, 0.5, 0.4888], ["Ga", 0.6667, 0.8333, 0.4888], ["Ga", 0.5, 0.0, 0.4888], ["Ga", 0.6667, 0.3333, 0.4888], ["Ga", 0.8333, 0.6667, 0.4888], ["Ga", 0.8333, 0.1667, 0.4888], ["N", 0.1667, 0.6667, 0.4751], ["N", 0.3333, 1.0, 0.4751], ["N", 0.1667, 0.1667, 0.4751], ["N", 0.3333, 0.5, 0.4751], ["N", 0.5, 0.8333, 0.4751], ["N", 0.5, 0.3333, 0.4751], ["N", 0.6667, 0.6667, 0.4751], ["N", 0.8333, 1.0, 0.4751], ["N", 0.6667, 0.1667, 0.4751], ["N", 0.8333, 0.5, 0.4751], ["N", 0.0, 0.8333, 0.4751], ["N", 1.0, 0.3333, 0.4751], ["Ga", 0.1667, 0.6667, 0.4333], ["Ga", 0.3333, 1.0, 0.4333], ["Ga", 0.1667, 0.1667, 0.4333], ["Ga", 0.3333, 0.5, 0.4333], ["Ga", 0.5, 0.8333, 0.4333], ["Ga", 0.5, 0.3333, 0.4333], ["Ga", 0.6667, 0.6667, 0.4333], ["Ga", 0.8333, 1.0, 0.4333], ["Ga", 0.6667, 0.1667, 0.4333], ["Ga", 0.8333, 0.5, 0.4333], ["Ga", 0.0, 0.8333, 0.4333], ["Ga", 1.0, 0.3333, 0.4333], ["N", 0.0, 0.5, 0.4196], ["N", 0.1667, 0.8333, 0.4196], ["N", 0.0, 0.0, 0.4196], ["N", 0.1667, 0.3333, 0.4196], ["N", 0.3333, 0.6667, 0.4196], ["N", 0.3333, 0.1667, 0.4196], ["N", 0.5, 0.5, 0.4196], ["N", 0.6667, 0.8333, 0.4196], ["N", 0.5, 0.0, 0.4196], ["N", 0.6667, 0.3333, 0.4196], ["N", 0.8333, 0.6667, 0.4196], ["N", 0.8333, 0.1667, 0.4196], ["Ga", 0.0, 0.5, 0.3778], ["Ga", 0.1667, 0.8333, 0.3778], ["Ga", 0.0, 0.0, 0.3778], ["Ga", 0.1667, 0.3333, 0.3778], ["Ga", 0.3333, 0.6667, 0.3778], ["Ga", 0.3333, 0.1667, 0.3778], ["Ga", 0.5, 0.5, 0.3778], ["Ga", 0.6667, 0.8333, 0.3778], ["Ga", 0.5, 0.0, 0.3778], ["Ga", 0.6667, 0.3333, 0.3778], ["Ga", 0.8333, 0.6667, 0.3778], ["Ga", 0.8333, 0.1667, 0.3778], ["N", 0.1667, 0.6667, 0.3641], ["N", 0.3333, 1.0, 0.3641], ["N", 0.1667, 0.1667, 0.3641], ["N", 0.3333, 0.5, 0.3641], ["N", 0.5, 0.8333, 0.3641], ["N", 0.5, 0.3333, 0.3641], ["N", 0.6667, 0.6667, 0.3641], ["N", 0.8333, 1.0, 0.3641], ["N", 0.6667, 0.1667, 0.3641], ["N", 0.8333, 0.5, 0.3641], ["N", 0.0, 0.8333, 0.3641], ["N", 1.0, 0.3333, 0.3641], ["H", 0.3333, 1.0, 0.3423], ["H", 0.1667, 0.1667, 0.3423], ["H", 0.3333, 0.5, 0.3423], ["H", 0.5, 0.8333, 0.3423], ["H", 0.6667, 0.6667, 0.3423], ["H", 0.6667, 0.1667, 0.3423], ["H", 0.8333, 0.5, 0.3423], ["H", 0.0, 0.8333, 0.3423], ["H", 1.0, 0.3333, 0.3423], ["Ga", 0.0023, 0.5032, 0.0007], ["Ga", 0.1774, 0.8424, 0.9999], ["Ga", 0.0056, 0.0004, 0.9984], ["Ga", 0.1694, 0.3276, 0.9988], ["Ga", 0.3319, 0.6659, 0.9979], ["Ga", 0.3388, 0.1678, 0.002], ["Ga", 0.5018, 0.4998, 0.0012], ["Ga", 0.6691, 0.8321, 0.9978], ["Ga", 0.5049, 0.0001, 0.002], ["Ga", 0.6709, 0.333, 0.0008], ["Ga", 0.8333, 0.6669, 0.0017], ["Ga", 0.8322, 0.162, 0.0004], ["N", 0.1684, 0.6699, 0.0129], ["N", 0.338, 0.0011, 0.0161], ["N", 0.1687, 0.1643, 0.0143], ["N", 0.3321, 0.4984, 0.0125], ["N", 0.5015, 0.8284, 0.0126], ["N", 0.5061, 0.3364, 0.0142], ["N", 0.6678, 0.667, 0.0147], ["N", 0.837, 0.9956, 0.0131], ["N", 0.6707, 0.1676, 0.0148], ["N", 0.8379, 0.5028, 0.0143], ["N", 0.0046, 0.834, 0.0125], ["N", 0.0034, 0.3344, 0.0117], ["Ga", 0.1674, 0.6678, 0.0551], ["Ga", 0.3337, 1.0, 0.0565], ["Ga", 0.1664, 0.166, 0.0556], ["Ga", 0.3328, 0.4998, 0.0548], ["Ga", 0.5004, 0.832, 0.0548], ["Ga", 0.501, 0.3339, 0.0558], ["Ga", 0.6666, 0.6673, 0.0558], ["Ga", 0.8336, 0.9983, 0.0549], ["Ga", 0.667, 0.1668, 0.056], ["Ga", 0.8339, 0.5005, 0.0559], ["Ga", 0.0012, 0.8342, 0.055], ["Ga", 0.0006, 0.3333, 0.0548], ["N", 0.0, 0.5, 0.0692], ["N", 0.1667, 0.8333, 0.0692], ["N", 0.0, 0.0, 0.0692], ["N", 0.1667, 0.3333, 0.0692], ["N", 0.3333, 0.6667, 0.0692], ["N", 0.3333, 0.1667, 0.0692], ["N", 0.5, 0.5, 0.0692], ["N", 0.6667, 0.8333, 0.0692], ["N", 0.5, 0.0, 0.0692], ["N", 0.6667, 0.3333, 0.0692], ["N", 0.8333, 0.6667, 0.0692], ["N", 0.8333, 0.1667, 0.0692], ["Ga", 0.0, 0.5, 0.1111], ["Ga", 0.1667, 0.8333, 0.1111], ["Ga", 0.0, 0.0, 0.1111], ["Ga", 0.1667, 0.3333, 0.1111], ["Ga", 0.3333, 0.6667, 0.1111], ["Ga", 0.3333, 0.1667, 0.1111], ["Ga", 0.5, 0.5, 0.1111], ["Ga", 0.6667, 0.8333, 0.1111], ["Ga", 0.5, 0.0, 0.1111], ["Ga", 0.6667, 0.3333, 0.1111], ["Ga", 0.8333, 0.6667, 0.1111], ["Ga", 0.8333, 0.1667, 0.1111], ["N", 0.1667, 0.6667, 0.1247], ["N", 0.3333, 1.0, 0.1247], ["N", 0.1667, 0.1667, 0.1247], ["N", 0.3333, 0.5, 0.1247], ["N", 0.5, 0.8333, 0.1247], ["N", 0.5, 0.3333, 0.1247], ["N", 0.6667, 0.6667, 0.1247], ["N", 0.8333, 1.0, 0.1247], ["N", 0.6667, 0.1667, 0.1247], ["N", 0.8333, 0.5, 0.1247], ["N", 0.0, 0.8333, 0.1247], ["N", 1.0, 0.3333, 0.1247], ["Ga", 0.1667, 0.6667, 0.1666], ["Ga", 0.3333, 1.0, 0.1666], ["Ga", 0.1667, 0.1667, 0.1666], ["Ga", 0.3333, 0.5, 0.1666], ["Ga", 0.5, 0.8333, 0.1666], ["Ga", 0.5, 0.3333, 0.1666], ["Ga", 0.6667, 0.6667, 0.1666], ["Ga", 0.8333, 1.0, 0.1666], ["Ga", 0.6667, 0.1667, 0.1666], ["Ga", 0.8333, 0.5, 0.1666], ["Ga", 0.0, 0.8333, 0.1666], ["Ga", 1.0, 0.3333, 0.1666], ["N", 0.0, 0.5, 0.1803], ["N", 0.1667, 0.8333, 0.1803], ["N", 0.0, 0.0, 0.1803], ["N", 0.1667, 0.3333, 0.1803], ["N", 0.3333, 0.6667, 0.1803], ["N", 0.3333, 0.1667, 0.1803], ["N", 0.5, 0.5, 0.1803], ["N", 0.6667, 0.8333, 0.1803], ["N", 0.5, 0.0, 0.1803], ["N", 0.6667, 0.3333, 0.1803], ["N", 0.8333, 0.6667, 0.1803], ["N", 0.8333, 0.1667, 0.1803], ["Ga", 0.0, 0.5, 0.2221], ["Ga", 0.1667, 0.8333, 0.2221], ["Ga", 0.0, 0.0, 0.2221], ["Ga", 0.1667, 0.3333, 0.2221], ["Ga", 0.3333, 0.6667, 0.2221], ["Ga", 0.3333, 0.1667, 0.2221], ["Ga", 0.5, 0.5, 0.2221], ["Ga", 0.6667, 0.8333, 0.2221], ["Ga", 0.5, 0.0, 0.2221], ["Ga", 0.6667, 0.3333, 0.2221], ["Ga", 0.8333, 0.6667, 0.2221], ["Ga", 0.8333, 0.1667, 0.2221], ["N", 0.1667, 0.6667, 0.2358], ["N", 0.3333, 1.0, 0.2358], ["N", 0.1667, 0.1667, 0.2358], ["N", 0.3333, 0.5, 0.2358], ["N", 0.5, 0.8333, 0.2358], ["N", 0.5, 0.3333, 0.2358], ["N", 0.6667, 0.6667, 0.2358], ["N", 0.8333, 1.0, 0.2358], ["N", 0.6667, 0.1667, 0.2358], ["N", 0.8333, 0.5, 0.2358], ["N", 0.0, 0.8333, 0.2358], ["N", 1.0, 0.3333, 0.2358], ["H", 0.3333, 1.0, 0.2576], ["H", 0.1667, 0.1667, 0.2576], ["H", 0.3333, 0.5, 0.2576], ["H", 0.5, 0.8333, 0.2576], ["H", 0.6667, 0.6667, 0.2576], ["H", 0.6667, 0.1667, 0.2576], ["H", 0.8333, 0.5, 0.2576], ["H", 0.0, 0.8333, 0.2576], ["H", 1.0, 0.3333, 0.2576], ["O", 0.6661, 0.1781, 0.7853], ["O", 0.2917, 0.8871, 0.7349], ["O", 0.5528, 0.3408, 0.906], ["O", 0.63, 0.1668, 0.6828], ["O", 0.2313, 0.067, 0.7583], ["O", 0.5296, 0.5736, 0.8465], ["Si", 0.0039, 0.93, 0.8557], ["O", 0.6187, 0.8374, 0.8244], ["O", 0.8281, 0.5206, 0.918], ["Si", 0.9498, 0.1916, 0.7261], ["Si", 0.3591, 0.4935, 0.8525], ["O", 0.0327, 0.8304, 0.7321], ["Si", 0.151, 0.8105, 0.8149], ["O", 0.668, 0.7991, 0.7333], ["O", 0.8099, 0.1189, 0.7449], ["O", 0.2767, 0.7398, 0.6884], ["Si", 0.6401, 0.0322, 0.8806], ["O", 0.1531, 0.6952, 0.915], ["O", 0.979, 0.5122, 0.6394], ["O", 0.1817, 0.2881, 0.9603], ["Si", 0.486, 0.1767, 0.8946], ["O", 0.9976, 0.5232, 0.9576], ["O", 0.8138, 0.0563, 0.7993], ["Si", 0.5238, 0.6734, 0.8208], ["O", 0.9524, 0.0382, 0.6465], ["O", 0.3803, 0.3447, 0.63], ["O", 0.3293, 0.3554, 0.8754], ["O", 0.9927, 0.6644, 0.6852], ["O", 0.6615, 0.792, 0.959], ["Si", 0.7199, 0.0774, 0.7746], ["O", 0.2114, 0.8854, 0.9602], ["O", 0.5268, 0.37, 0.7782], ["O", 0.2838, 0.6349, 0.9596], ["O", 0.5845, 0.2693, 0.6364], ["O", 0.9682, 0.4803, 0.778], ["Si", 0.1965, 0.1919, 0.7502], ["O", 0.8511, 0.2055, 0.6376], ["O", 0.1713, 0.2471, 0.7807], ["O", 0.215, 0.179, 0.914], ["O", 0.8398, 0.6527, 0.6399], ["O", 0.7037, 0.9767, 0.6648], ["Si", 0.8963, 0.5663, 0.6589], ["O", 0.0386, 0.0062, 0.9581], ["Si", 0.862, 0.1066, 0.6609], ["Si", 0.2728, 0.3407, 0.6553], ["O", 0.1562, 0.3564, 0.6382], ["O", 0.1584, 0.0259, 0.6282], ["O", 0.7403, 0.5281, 0.8678], ["Si", 0.9897, 0.4803, 0.8125], ["O", 0.3576, 0.4436, 0.6812], ["Si", 0.5537, 0.8457, 0.7367], ["O", 0.1299, 0.8202, 0.7813], ["Si", 0.0842, 0.486, 0.7555], ["O", 0.3969, 0.0547, 0.918], ["Si", 0.6882, 0.4953, 0.8997], ["Si", 0.1827, 0.3769, 0.7997], ["O", 0.805, 0.72, 0.7033], ["Si", 0.664, 0.6535, 0.9496], ["Si", 0.6911, 0.6678, 0.7286], ["Si", 0.1545, 0.5829, 0.9369], ["O", 0.7338, 0.5587, 0.8112], ["O", 0.7175, 0.3539, 0.9632], ["Si", 0.2754, 0.7404, 0.7226], ["O", 0.8553, 0.4297, 0.8323], ["Nd", 0.0125, 0.7872, 0.9282], ["O", 0.8508, 0.2983, 0.9227], ["Si", 0.5845, 0.0056, 0.6785], ["O", 0.4871, 0.9978, 0.9639], ["Si", 0.8342, 0.146, 0.9298], ["Si", 0.7203, 0.4513, 0.8363], ["Si", 0.1702, 0.901, 0.7513], ["Si", 0.368, 0.0255, 0.9517], ["Si", 0.8404, 0.4144, 0.9407], ["O", 0.0289, 0.3548, 0.7341], ["O", 0.0498, 0.1264, 0.7331], ["O", 0.3463, 0.6772, 0.6384], ["O", 0.4961, 0.8918, 0.8777], ["O", 0.7644, 0.4381, 0.6751], ["O", 0.4971, 0.3076, 0.6887], ["O", 0.7461, 0.0677, 0.8539], ["O", 0.2112, 0.4938, 0.775], ["O", 0.3959, 0.7152, 0.7359], ["O", 0.4581, 0.9386, 0.6547], ["Nd", 0.2905, 0.742, 0.864], ["O", 0.2818, 0.3828, 0.8256], ["O", 0.1304, 0.6185, 0.7352], ["O", 0.1975, 0.8091, 0.6397], ["O", 0.0536, 0.8527, 0.8333], ["O", 0.6146, 0.1654, 0.8829], ["O", 0.5783, 0.3066, 0.8363], ["O", 0.3632, 0.6343, 0.8291], ["O", 0.3649, 0.1605, 0.9642], ["O", 0.7142, 0.0292, 0.9103], ["O", 0.5496, 0.5354, 0.7181], ["O", 0.1002, 0.6445, 0.8231], ["Si", 0.7668, 0.9755, 0.8297], ["O", 0.0523, 0.3754, 0.8175], ["Si", 0.0995, 0.1508, 0.9396], ["O", 0.3591, 0.1387, 0.8724], ["Si", 0.6179, 0.2976, 0.6704], ["O", 0.6544, 0.6115, 0.9152], ["O", 0.7353, 0.6207, 0.7575], ["O", 0.2028, 0.189, 0.6714], ["O", 0.8131, 0.6715, 0.9617], ["O", 0.5462, 0.6176, 0.7906], ["Si", 0.9699, 0.7814, 0.7005], ["Nd", 0.4731, 0.1687, 0.8], ["Nd", 0.3417, 0.454, 0.9212], ["O", 0.0496, 0.9211, 0.6814], ["O", 0.5808, 0.9286, 0.7664], ["O", 0.3264, 0.5658, 0.8802], ["O", 0.1403, 0.4491, 0.9221], ["O", 0.9908, 0.8647, 0.8872], ["O", 0.9764, 0.1473, 0.921], ["O", 0.5204, 0.5174, 0.9615], ["Si", 0.3105, 0.7826, 0.6554], ["O", 0.8684, 0.9229, 0.8419], ["O", 0.5525, 0.9377, 0.7097], ["Si", 0.0944, 0.0398, 0.6585], ["O", 0.3212, 0.3014, 0.73], ["Si", 0.4314, 0.3923, 0.7051], ["Si", 0.2468, 0.1878, 0.8786], ["Si", 0.6305, 0.5318, 0.7839], ["O", 0.309, 0.9041, 0.8254], ["O", 0.1151, 0.0989, 0.8587], ["O", 0.8121, 0.1199, 0.9633], ["O", 0.9216, 0.1732, 0.6918]]}, "definitions": "The barrier for holes is the channel's valence edge less the insulator's, and that for electrons is the insulator's conduction edge less the channel's. By our own rule, the glass's valence edge passes over one filled level for every 20 anions, which in oxides usually puts it 0.2 to 0.7 eV under the highest, and with nitrogen can put it further. Its conduction edge passes over up to as many empty levels that are spread over fewer than ten atoms.", "run_times": ["r²SCAN and HSE06 on the channel's crystal in our DFT code (4 atoms): 11 s on 16 vCPUs (Intel Xeon).", "melt, quench and vibrations of the glass with PET-MAD, 6 runs (115 atoms): 2,037 to 2,309 s each on 4 vCPUs (AMD EPYC).", "r²SCAN relaxation of the glass in our DFT code, 6 runs (115 atoms): 289 to 580 s each on 16 vCPUs (Intel Xeon).", "levels of the glass in our DFT code, once with HSE06 and twice with dielectric-dependent PBE0, 6 runs (115 atoms): 316 to 948 s each on 16 vCPUs (Intel Xeon).", "melt and quench of the insulator on the channel with PET-MAD, 10 runs (295 atoms): 845 to 1,666 s each on 16 vCPUs (AMD EPYC, Intel Xeon).", "r²SCAN relaxation of the stack in our DFT code, 10 runs (385 atoms): 523 to 1,460 s each on 16 vCPUs (Intel Xeon)."]}